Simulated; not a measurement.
{"formula": "ZrRuIn5", "space_group": "P4/mmm", "property": "electric field gradients and quadrupole couplings", "method": {"name": "r²SCAN", "program": "dft", "known_error": "In our tests on 74 crystals, 83 quadrupole couplings of various elements lay typically 10% from the measured ones, and within 25% four times in five, though small ones can be far off."}, "notes": ["The gradients are for atoms at rest. Vzz is the tensor's principal value of largest size. A coupling is the size of eQVzz/h, for the isotope's tabulated quadrupole moment Q (Stone, IAEA, INDC(NDS)-0833, 2021). A site's number counts its element's sites in the structure's order.", "Spin–orbit coupling is left out, which can move the gradients at and beside In. In our tests it moved some heavy elements' by next to nothing, and Bi's in Bi₂Se₃ by over half."], "caution": "Some of these results are doubtful; see the notes after them.", "structure": {"cell": {"a": 4.532, "c": 7.373}, "sites": [["Zr", "1a", 0, 0, 0], ["Ru", "1b", 0, 0, 0.5], ["In", "1c", 0.5, 0.5, 0], ["In", "4i", 0, 0.5, 0.2973]], "relaxed_in": "r²SCAN", "starting_structure": "a guess, made by putting other elements into a known structure and scaling its cell"}, "values": {"sites": {"Zr": {"Vzz_1e21_V_per_m2": -3.12, "asymmetry": 0.0, "isotope": "91Zr", "quadrupole_coupling_size_MHz": 13.3, "highest_NQR_line_MHz": 3.98}, "Ru": {"Vzz_1e21_V_per_m2": 1.92, "asymmetry": 0.0, "isotope": "101Ru", "quadrupole_coupling_size_MHz": 21.4, "highest_NQR_line_MHz": 6.42}, "In1": {"Vzz_1e21_V_per_m2": 8.24, "asymmetry": 0.0, "Vzz_axis": "along c", "isotope": "115In", "quadrupole_coupling_size_MHz": 154, "highest_NQR_line_MHz": 25.6}, "In2": {"Vzz_1e21_V_per_m2": 20.7, "asymmetry": 0.59, "Vzz_axis": "at right angles to c", "isotope": "115In", "quadrupole_coupling_size_MHz": 385, "highest_NQR_line_MHz": 62.4}}}, "ground_state": {"method": "r²SCAN", "program": "dft", "energy_above_hull_meV_per_atom": 48, "magnetic_order": "none"}, "notes_on_the_results": {"notes": ["By Löwdin's projections, In1's p orbital along the axis of Vzz holds 0.65 electrons, and the two across it 0.76 each on average; In2's p orbital along the axis of Vzz holds 0.52 electrons, and the two across it 0.75 each on average. These counts move charge from anions to cations, so they compare only between sites with like neighbours, and to about 0.03 electron. In our tests such counts followed large changes of a gradient, but not always those of about 10%.", "At Zr and Ru, a coarser mesh of k-points may change the gradient by up to a quarter, or by 0.04 × 10²¹ V/m² where it is small."]}, "run_times": {"this_property": ["r²SCAN single point with electric field gradients (7 atoms, 2,592 k-points): 11 s on 16 vCPUs (AMD EPYC).", "r²SCAN single point with electric field gradients (7 atoms, 1,176 k-points): 21 s on 4 vCPUs (AMD EPYC).", "r²SCAN single point (7 atoms, 576 k-points): 18 s on 4 vCPUs (AMD EPYC).", "Together these used 5.5 vCPU-minutes."]}}